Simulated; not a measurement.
{"formula": "WFeCo2", "space_group": "Fm-3m", "property": "plasma frequency and Fermi velocity", "method": {"name": "r²SCAN", "program": "The DFT code and BoltzTraP2 26.3.1", "known_error": "In our tests on 28 metals, its plasma frequencies missed the measured ones by 13% in the median and were mostly too high, most of all in the magnets Fe and FeSn, at 1.7 and 2.6 times the measured."}, "notes": ["BoltzTraP2 interpolated the bands from 349 irreducible k-points. The sums over the Fermi surface are at 300 K, without spin–orbit coupling. The plasma frequency is Drude's, unscreened. All electrons are taken to have one mean free path λ, which isn't calculated. Correlations that make electrons heavier are left out.", "These are the figures of the magnetic order that is given, and can change much with that order.", "The remaining notes are on the crystal's structure and ground state.", "r²SCAN puts the magnetic metals Cr, Fe and Co too low in energy beside many of their compounds, so one that has been made can seem unstable, most of all where that element is among its competing phases.", "r²SCAN can give a metal moments that are too large, or that the real one lacks, and can choose the wrong order."], "caution": "The crystal's structure or ground state is in some doubt; see the notes after the results.", "structure": {"cell": {"a": 5.839}, "sites": [["W", "4a", 0, 0, 0], ["Fe", "4b", 0.5, 0.5, 0.5], ["Co", "8c", 0.25, 0.25, 0.25]], "relaxed_in": "r²SCAN", "starting_structure": "a calculated one from the Alexandria database"}, "values": {"plasma_frequency_eV": 4.34, "rms_fermi_velocity_1e5_m_per_s": 3.99, "resistivity_times_mean_free_path_1e-16_ohm_m2": 10.7, "spin_polarisation_of_current_percent": -24}, "ground_state": {"method": "r²SCAN", "program": "dft", "energy_above_hull_meV_per_atom": 202, "magnetic_order": "ferromagnetic"}, "notes_on_the_results": {"notes": ["The mean plasma frequency is 2.67 eV for the majority spin and 3.42 eV for the minority spin, which add in squares. In these sums the two spins have 0.14 and 0.42 states per eV and atom, with root-mean-square velocities of 4.94 and 3.63 × 10⁵ m/s. With one relaxation time, the current's spin polarisation is 24%, in favour of the minority spin.", "The remaining notes are on the crystal's structure and ground state.", "The crystal's relaxation moved far from the starting structure.", "The crystal's relaxation began in space group I4/mmm with 4 atoms in the primitive cell, and ended within 0.03 Å of the higher symmetry of space group Fm-3m."]}, "run_times": {"this_property": ["r²SCAN single point with band energies (4 atoms, 16×16×16 k-mesh, bands at 126 k-points, spin-polarised): 48 s on 4 vCPUs (Intel Xeon).", "r²SCAN single point with band energies, 2 runs (4 atoms, 16×16×16 k-mesh, spin-polarised): 15 s (bands at 320 k-points) and 16 s (bands at 349 k-points) on 16 vCPUs (Intel Xeon).", "BoltzTraP2, band interpolation and Boltzmann transport, 2 runs (4 atoms, 8 bands): 6 s (126 irreducible k-points) and 6 s (349 irreducible k-points) on 4 vCPUs (AMD EPYC).", "Together these used 12 vCPU-minutes."]}}